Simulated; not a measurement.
{"formula": "CaCdAsH", "space_group": "R-3m", "property": "refractive index and optical absorption", "method": {"name": "r²SCAN by independent particles, moved to HSE06's gap, without excitons, local fields, phonons or spin–orbit coupling", "program": "dft", "known_error": "In our tests on 54 crystals with direct gaps over 1.2 eV, it missed the refractive index measured below the gap by 3% on average, while Abbe numbers were about a quarter too high, and absorption near the edge was often only half the measured."}, "notes": ["The onsets share the error of HSE06's gap. In our tests on 150 semiconductors to which it gave 1 to 4 eV, HSE06 missed the measured gap by 0.3 eV on average, and was up to about 1 eV too narrow in ionic ones.", "Coordinates of k are in the reciprocal axes of the conventional cell.", "The remaining notes are on the crystal's structure and ground state.", "The gap in r²SCAN is typically 20 to 30% too narrow, by our tests."], "caution": "Some of these results are doubtful; see the notes after them.", "values": {"refractive_index_at_long_wavelengths": 2.87, "electronic_permittivity": 8.26, "refractive_index_at_589_nm": 3.37, "refractive_index_at_589_nm_by_polarisation": {"across c": 3.55, "along c": 3.0}, "birefringence_at_long_wavelengths": 0.286, "birefringence_at_589_nm": 0.55, "abbe_number": null, "onset_of_direct_absorption_at_1_per_μm_eV": 1.93, "onset_above_band_gap_eV": 0.28, "onset_of_direct_absorption_at_10_per_μm_eV": 2.74, "direct_absorption_at_589_nm_per_μm": 7.2, "efficiency_of_an_ideal_solar_cell_0.5_μm_thick_by_direct_absorption_percent": 20.0}, "structure": {"cell": {"a": 4.363, "c": 29.232}, "sites": [["Ca", "3a", 0, 0, 0], ["Ca", "3b", 0, 0, 0.5], ["Cd", "6c", 0, 0, 0.2446], ["As", "6c", 0, 0, 0.3938], ["H", "6c", 0, 0, 0.1797]], "relaxed_in": "r²SCAN", "starting_structure": "a calculated one from the Alexandria database"}, "ground_state": {"method": "r²SCAN", "program": "dft", "energy_above_hull_meV_per_atom": 8, "magnetic_order": "none"}, "notes_on_the_results": {"notes": ["Every transition is moved up by 0.26 eV, which makes the least direct gap 1.93 eV, as in HSE06. The band gap in HSE06 is 1.65 eV, and without phonons nothing is absorbed between the two.", "The transition across r²SCAN's least direct gap, at the zone-boundary point k = (0, 0, 1.5), is allowed: its Kane energy 2|p|²/m is 7.12 eV, as a mean over polarisations (11 across c and 0.00 along c). That is summed over the 2 transitions within about 0.03 eV of the lowest.", "Some polarisation reaches 1 per μm at 1.93 eV, and at 2.41 eV all of them do, a spread of 0.49 eV. By axis, it is first reached at 1.93 eV across c and 2.41 eV along c.", "Up to 9 eV, the mean ε₂, smoothed by 0.1 eV, has peaks of 15 at 3.9 eV and 12 at 5.2 eV.", "Light of 589 nm lies above the direct gap, so the index there is the real part of a complex one, which we haven't tested and which can change fast with the wavelength. The mean index rises by 0.0967 from 656 to 486 nm, for an Abbe number of 24.5, which doesn't count, since the crystal absorbs at or near those wavelengths.", "Sunlight (AM1.5G) offers 24.1 mA/cm² above the band gap of 1.65 eV, of which a film 500 nm thick on a mirror, with no reflection at its front, absorbs 16.2 by direct transitions. With only the radiative loss of a perfect absorber with that gap, a film's efficiency would be 20.0%.", "Spin–orbit coupling, which is left out, narrows the band gap by 0.09 eV, and may move the onsets by as much."]}, "run_times": {"this_property": ["HSE06 single point with band energies (8 atoms, 100 k-points, bands at 2 k-points): 19 s on 16 vCPUs (Intel Xeon).", "r²SCAN single point with independent-particle optics (8 atoms, 100 k-points, 88 bands, k·p interpolation between the k-points): 34 s on 4 vCPUs (Intel Xeon).", "r²SCAN single point with independent-particle optics (8 atoms, 100 k-points, 1 k-point for the optics, 24 empty bands): 12 s on 4 vCPUs (Intel Xeon).", "Together these used 8.1 vCPU-minutes."]}}